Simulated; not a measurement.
{"formula": "CsAgNiCl6", "space_group": "P312", "property": "effective masses", "method": {"name": "r²SCAN+U+rVV10 without spin–orbit coupling or phonons, as the bare bands' conductivity masses, averaged over each edge's carriers at 300 K", "program": "The DFT code and BoltzTraP2 26.3.1"}, "notes": ["A carrier's mass is the harmonic mean over directions.", "The distance to the next band is the least at one k-point, among the states within 0.1 eV of the edge.", "Spin–orbit coupling splits a degenerate valence top, and can make the holes' density-of-states mass lighter.", "The moments are held in their order, which a real crystal may have lost at 300 K. Another order, even of nearly the same energy, can halve or double a heavy mass.", "Values are capped at 50 mₑ. A heavier mass is only rough, and the interpolation's noise can make it far too light.", "These masses can depend strongly on the U, and with the same U two codes differed by a quarter in one of our tests. Real carriers in such a crystal may hop as small polarons, which are left out.", "The remaining notes are on the crystal's structure and ground state.", "r²SCAN+U+rVV10 can choose the wrong magnetic order, or give one to a crystal that really has none."], "caution": "Some of these results are doubtful; see the notes after them.", "values": {"electron_mass_mₑ": 13, "electron_masses_by_direction_mₑ": {"in the ab plane": 8.8, "along c": "over 50"}, "electron_density_of_states_mass_mₑ": 13, "effective_density_of_conduction_states_at_300_K_per_cm3": 1.2e+21, "distance_to_the_next_conduction_band_of_its_spin_eV": 0.03, "hole_mass_mₑ": 6.4, "hole_masses_by_direction_mₑ": {"in the ab plane": 4.3, "along c": "over 50"}, "hole_density_of_states_mass_mₑ": 12, "effective_density_of_valence_states_at_300_K_per_cm3": 1e+21, "distance_to_the_next_valence_band_of_its_spin_eV": 0.0}, "structure": {"cell": {"a": 6.307, "c": 7.833}, "sites": [["Cs", "1a", 0, 0, 0], ["Ag", "1d", "1/3", "2/3", 0.5], ["Ni", "1f", "2/3", "1/3", 0.5], ["Cl", "6l", 0.3711, 0.012, 0.6781]], "relaxed_in": "r²SCAN+U+rVV10 (U = 2.4 eV on Ni)", "starting_structure": "a calculated one from the Alexandria database"}, "ground_state": {"method": "r²SCAN+U+rVV10", "program": "dft", "energy_above_hull_meV_per_atom": 113, "magnetic_order": "antiferromagnetic"}, "notes_on_the_results": {"notes": ["Electrons: 8.80 mₑ in the ab plane and 5600 along c, with a harmonic mean of 13.2. Their density-of-states mass, with all bands and valleys, is 13.3 mₑ. At the edge's own wavevector, the next band of its spin lies 0.19 eV higher. Among the states within 0.1 eV of the edge, that vertical distance falls to about 0.03 eV.", "Holes: 4.28 mₑ in the ab plane and 27000 along c, with a harmonic mean of 6.42. Their density-of-states mass, with all bands and valleys, is 11.8 mₑ. Two bands of one spin meet at the edge, to within 5 meV.", "The gap of these bands, 0.61 eV, is well under HSE06's, 1.41, but HSE06 can overstate the gaps of such compounds, so either may be the nearer.", "The magnetic cell is twice as large as the crystal's primitive cell. That folds the bands, so the next band can be the same one, brought from another wavevector.", "The remaining notes are on the crystal's structure and ground state.", "The crystal has moments on Ag, which has no U, and in our tests on such compounds the gap in r²SCAN+U+rVV10 was typically a third of HSE06's."], "on_the_method": {"known_error": "We have no test on magnets or on bands as narrow as its electrons' and holes', whose masses depend strongly on the functional and the U, and whose real carriers often hop as small polarons."}}, "run_times": {"this_property": ["r²SCAN+U+rVV10 single point with band energies, 6 runs (18 atoms, 96 k-points, spin-polarised): from 19 s (bands at 2 k-points) to 8.0 min (bands at 320 k-points) on 16 vCPUs (Intel Xeon), summing to 18 min.", "BoltzTraP2, band interpolation and Boltzmann transport (18 atoms, 16 bands, 188 irreducible k-points): 5 s on 4 vCPUs (Intel Xeon).", "Together these used 4.8 vCPU-hours."]}}